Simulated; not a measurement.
{"formula": "C14H12O2", "space_group": "P-1", "property": "electric field gradients and quadrupole couplings", "method": {"name": "r²SCAN+rVV10", "program": "dft", "known_error": "In our tests on 74 crystals, 83 quadrupole couplings of various elements lay typically 10% from the measured ones, and within 25% four times in five, though small ones can be far off."}, "notes": ["The gradients are for atoms at rest. Vzz is the tensor's principal value of largest size. A coupling is the size of eQVzz/h, for the isotope's tabulated quadrupole moment Q (Stone, IAEA, INDC(NDS)-0833, 2021). A site's number counts its element's sites in the structure's order.", "Our tests had no ²H. Where water or a CH₃, NH₃ or NH₄ group turns, a measured coupling is an average, and can be far smaller.", "The remaining notes are on the crystal's structure and ground state.", "In a crystal of molecules, the gap in r²SCAN+rVV10 was typically 35 to 45% narrower than by G₀W₀ in our tests."], "caution": "Some of these results are doubtful; see the notes after them.", "structure": {"cell": {"a": 8.138, "b": 8.837, "c": 8.893, "alpha": 77.83, "beta": 67.56, "gamma": 64.32}, "sites": [["C", "2i", 0.0122, 0.2898, 0.0841], ["C", "2i", 0.0404, 0.7772, 0.6302], ["C", "2i", 0.0462, 0.2972, 0.2242], ["C", "2i", 0.1027, 0.7912, 0.9122], ["C", "2i", 0.1561, 0.858, 0.6242], ["C", "2i", 0.169, 0.3859, 0.2202], ["C", "2i", 0.1848, 0.8649, 0.766], ["C", "2i", 0.2605, 0.1046, 0.7177], ["C", "2i", 0.3456, 0.8626, 0.1819], ["C", "2i", 0.3707, 0.334, 0.6765], ["C", "2i", 0.3741, 0.6955, 0.2315], ["C", "2i", 0.3965, 0.1671, 0.7291], ["C", "2i", 0.4605, 0.9314, 0.2007], ["C", "2i", 0.4843, 0.4027, 0.6973], ["H", "2i", 0.0155, 0.7737, 0.5198], ["H", "2i", 0.0771, 0.3477, -0.0299], ["H", "2i", 0.0793, 0.5163, 0.2541], ["H", "2i", 0.1273, 0.7979, 1.0216], ["H", "2i", 0.2217, 0.9158, 0.5108], ["H", "2i", 0.2475, 0.3252, 0.307], ["H", "2i", 0.2338, 0.9402, 0.1286], ["H", "2i", 0.2731, 0.3887, 0.0986], ["H", "2i", 0.2599, 0.4089, 0.6216], ["H", "2i", 0.284, 0.6423, 0.2168], ["H", "2i", 0.4412, 0.0602, 0.1595], ["H", "2i", 0.462, 0.5327, 0.6579], ["O", "2i", 0.1203, 0.1908, 0.6762], ["O", "2i", 0.3063, 0.9389, 0.765]], "relaxed_in": "r²SCAN+rVV10", "starting_structure": "a measured one from the Crystallography Open Database"}, "values": {"sites": {"C1": {"Vzz_1e21_V_per_m2": 2.69, "asymmetry": 0.1}, "C2": {"Vzz_1e21_V_per_m2": 2.92, "asymmetry": 0.05}, "C3": {"Vzz_1e21_V_per_m2": 2.85, "asymmetry": 0.32}, "C4": {"Vzz_1e21_V_per_m2": 2.5, "asymmetry": 0.21}, "C5": {"Vzz_1e21_V_per_m2": 2.7, "asymmetry": 0.2}, "C6": {"Vzz_1e21_V_per_m2": 0.73, "asymmetry": 0.03}, "C7": {"Vzz_1e21_V_per_m2": -3.71, "asymmetry": 0.82}, "C8": {"Vzz_1e21_V_per_m2": -3.71, "asymmetry": 0.74}, "C9": {"Vzz_1e21_V_per_m2": 3.15, "asymmetry": 0.04}, "C10": {"Vzz_1e21_V_per_m2": 3.31, "asymmetry": 0.14}, "C11": {"Vzz_1e21_V_per_m2": 3.46, "asymmetry": 0.08}, "C12": {"Vzz_1e21_V_per_m2": 1.99, "asymmetry": 0.89}, "C13": {"Vzz_1e21_V_per_m2": 3.37, "asymmetry": 0.13}, "C14": {"Vzz_1e21_V_per_m2": 3.13, "asymmetry": 0.04}, "H1": {"Vzz_1e21_V_per_m2": 2.76, "asymmetry": 0.06, "isotope": "2H", "quadrupole_coupling_size_MHz": 0.191, "highest_NQR_line_MHz": 0.146}, "H2": {"Vzz_1e21_V_per_m2": 2.86, "asymmetry": 0.06, "isotope": "2H", "quadrupole_coupling_size_MHz": 0.198, "highest_NQR_line_MHz": 0.152}, "H3": {"Vzz_1e21_V_per_m2": 2.68, "asymmetry": 0.04, "isotope": "2H", "quadrupole_coupling_size_MHz": 0.185, "highest_NQR_line_MHz": 0.14}, "H4": {"Vzz_1e21_V_per_m2": 2.9, "asymmetry": 0.06, "isotope": "2H", "quadrupole_coupling_size_MHz": 0.201, "highest_NQR_line_MHz": 0.154}, "H5": {"Vzz_1e21_V_per_m2": 2.88, "asymmetry": 0.06, "isotope": "2H", "quadrupole_coupling_size_MHz": 0.199, "highest_NQR_line_MHz": 0.152}, "H6": {"Vzz_1e21_V_per_m2": 2.78, "asymmetry": 0.04, "isotope": "2H", "quadrupole_coupling_size_MHz": 0.192, "highest_NQR_line_MHz": 0.146}, "H7": {"Vzz_1e21_V_per_m2": 2.85, "asymmetry": 0.06, "isotope": "2H", "quadrupole_coupling_size_MHz": 0.197, "highest_NQR_line_MHz": 0.151}, "H8": {"Vzz_1e21_V_per_m2": 2.77, "asymmetry": 0.04, "isotope": "2H", "quadrupole_coupling_size_MHz": 0.192, "highest_NQR_line_MHz": 0.145}, "H9": {"Vzz_1e21_V_per_m2": 2.87, "asymmetry": 0.04, "isotope": "2H", "quadrupole_coupling_size_MHz": 0.198, "highest_NQR_line_MHz": 0.151}, "H10": {"Vzz_1e21_V_per_m2": 2.88, "asymmetry": 0.06, "isotope": "2H", "quadrupole_coupling_size_MHz": 0.199, "highest_NQR_line_MHz": 0.152}, "H11": {"Vzz_1e21_V_per_m2": 2.89, "asymmetry": 0.05, "isotope": "2H", "quadrupole_coupling_size_MHz": 0.2, "highest_NQR_line_MHz": 0.152}, "H12": {"Vzz_1e21_V_per_m2": 2.86, "asymmetry": 0.06, "isotope": "2H", "quadrupole_coupling_size_MHz": 0.198, "highest_NQR_line_MHz": 0.151}, "O1": {"Vzz_1e21_V_per_m2": -14.7, "asymmetry": 0.04, "Vzz_axis": "at 88° to its shortest bond (to C)", "isotope": "17O", "quadrupole_coupling_size_MHz": 9.12, "highest_NQR_line_MHz": 2.73}, "O2": {"Vzz_1e21_V_per_m2": 16.0, "asymmetry": 0.41, "Vzz_axis": "at 32° to its shortest bond (to C)", "isotope": "17O", "quadrupole_coupling_size_MHz": 9.92, "highest_NQR_line_MHz": 2.89}}}, "ground_state": {"method": "r²SCAN+rVV10", "program": "dft", "energy_above_hull_meV_per_atom": 175, "magnetic_order": "none"}, "notes_on_the_results": {"notes": ["By Löwdin's projections, O1's p orbital along the axis of Vzz holds 1.81 electrons, and the two across it 1.48 each on average; O2's p orbital along the axis of Vzz holds 1.27 electrons, and the two across it 1.71 each on average. These counts move charge from anions to cations, so they compare only between sites with like neighbours, and to about 0.03 electron. In our tests such counts followed large changes of a gradient, but not always those of about 10%.", "Where the asymmetry is near 1, Vzz's sign and axis say little.", "The remaining notes are on the crystal's structure and ground state.", "Its volume ends 9% smaller than in the measured structure from which it began. The calculation leaves out thermal and zero-point expansion."]}, "run_times": {"this_property": ["r²SCAN+rVV10 single point with electric field gradients (56 atoms, 80 k-points): 21 s on 16 vCPUs (AMD EPYC).", "r²SCAN+rVV10 single point (56 atoms, 80 k-points): 35 s on 16 vCPUs (AMD EPYC).", "Together these used 15 vCPU-minutes."]}}